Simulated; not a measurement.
{"formula": "MgFeB4", "space_group": "Cmmm", "property": "relaxed structure and formation energy", "method": {"name": "r²SCAN", "program": "dft", "known_error": "On magnetic metals in our tests, it missed measured formation enthalpies by 0.08 eV per atom and volumes by 2% on average. Its competing phases and elements may have used one too. Put on one zero, their energies agreed within 0.13 meV per atom in nine of ten, but about one magnetic run in fifty ended in another state."}, "notes": ["A learned potential took the relaxation's first steps, and DFT finished it. No distortion of lower symmetry was looked for, except any that an order of spins or orbitals brings, so the crystal may be unstable against one.", "The hull is built from a list of measured and predicted phases of these elements, in the same method. Most of those were relaxed by a learned potential and then loosely by DFT, which in a few left the potential's cell as it was.", "In our tests the cohesive energies of 22 transition metals missed by 0.4 eV per atom on average, and a compound carries its elements' errors in proportion.", "A label such as B1 counts that element's sites, in the structure's order.", "The formation energy is relative to hcp Mg, ferromagnetic bcc Fe and α-rhombohedral B.", "r²SCAN puts the magnetic metals Cr, Fe and Co too low in energy beside many of their compounds, so one that has been made can seem unstable, most of all where that element is among its competing phases. In our tests, the formation energies of CoSb, Co₂P, Zr₂Co, HfCo₂, FeGe, FeSi and Cr₃Si lay about 0.1 to 0.2 eV per atom above measured ones, but those of Pt's alloys with Cr or Fe (CrPt₃, FePt, FePt₃ and Fe₃Pt) lay about as far below.", "r²SCAN can give a metal moments that are too large, or that the real one lacks, and can choose the wrong order."], "caution": "Some of these results are doubtful; see the notes after them.", "structure": {"cell": {"a": 7.062, "b": 9.103, "c": 3.167}, "sites": [["Mg", "4i", 0, 0.1981, 0], ["Fe", "4g", 0.3297, 0, 0], ["B", "4h", 0.1252, 0, 0.5], ["B", "4j", 0, 0.4066, 0.5], ["B", "8q", 0.2248, 0.342, 0.5]], "relaxed_in": "r²SCAN", "before_relaxation": {"source": "a calculated one, made by putting other elements into a structure from the Materials Project or the Crystallography Open Database and relaxing it with the learned potential PET-OMat", "space_group": "Cmmm", "cell": {"a": 7.087, "b": 9.076, "c": 3.195}, "sites": [["Mg", "4i", 0, 0.196, 0], ["Fe", "4g", 0.329, 0, 0], ["B", "4h", 0.1241, 0, 0.5], ["B", "4j", 0, 0.4066, 0.5], ["B", "8q", 0.2247, 0.3422, 0.5]]}}, "values": {"formation_energy_eV_per_atom": -0.215, "energy_above_hull_meV_per_atom": 8, "cohesive_energy_eV_per_atom": 5.4, "band_gap_eV": 0.0, "states_at_fermi_level_per_eV_per_atom": 0.018, "unenhanced_sommerfeld_coefficient_mJ_per_K2_per_mol_of_atoms": 0.04, "density_g_per_cm3": 4.03, "volume_Å3_per_atom": 8.48, "magnetic_order": "antiferromagnetic", "kind_of_order_is_decided_in_this_method": true, "net_moment_μB_per_formula_unit": 0.0, "dimensions_of_bonding": 3, "is_polar": false, "nearest_neighbours_Å": {"B–B": 1.69, "Fe–B": 2.14, "Mg–B": 2.47}, "neighbours": {"Mg": "14 B at 2.47 to 2.60 Å", "Fe": "10 B (2 at 2.14, 4 at 2.16 and 4 at 2.17 Å) and 1 Fe at 2.41 Å", "B1": "3 B (1 at 1.77 and 2 at 1.79 Å), 2 Fe at 2.14 Å and 4 Mg at 2.56 Å", "B2": "3 B (2 at 1.69 and 1 at 1.70 Å), 4 Fe at 2.16 Å and 2 Mg at 2.47 Å", "B3": "3 B (1 at 1.69, 1 at 1.71 and 1 at 1.79 Å), 2 Fe at 2.17 Å and 4 Mg (2 at 2.53 and 2 at 2.60 Å)"}, "shortest_distances_of_other_pairs_Å": {"Mg–Fe": 2.94, "Mg–Mg": 3.17}, "lowest_mixture_of_other_formulas": [{"formula": "Mg2FeB6", "space_group": "Pbam", "share_of_atoms": 0.5, "formation_energy_eV_per_atom": -0.208, "structure_is_from": "OQMD"}, {"formula": "MgB4", "space_group": "Pnma", "share_of_atoms": 0.278, "formation_energy_eV_per_atom": -0.174, "structure_is_from": "the Materials Project"}, {"formula": "FeB", "space_group": "Cmcm", "share_of_atoms": 0.222, "formation_energy_eV_per_atom": -0.265, "structure_is_from": "the Materials Project"}], "energy_above_that_mixture_meV_per_atom": -3}, "notes_on_the_results": {"notes": ["The states at the Fermi level are averaged over about 0.1 eV. The mesh of k-points doesn't resolve so few, so they and the Sommerfeld coefficient are only rough.", "The crystal lies 8 meV per atom above another structure of this formula, one from OQMD in space group Pbam. That structure has a formation energy of −0.223 eV per atom and 8.5 Å³ per atom, and is listed with 24 atoms in its primitive cell. On its own mesh of k-points, that structure's gap is zero in r²SCAN.", "It has no gap, as the valence and conduction bands overlap, by at least 0.13 eV."]}, "run_times": {"relaxation_and_ground_state": ["The learned potential PET-OMat, first guess at the structure, which DFT may not use (12 atoms): 10 s on 4 vCPUs (AMD EPYC).", "r²SCAN single point, 4 runs (12 atoms): from 8 s (432 k-points, light settings) to 16 s (432 k-points, spin-polarised, light settings) on 4 vCPUs (AMD EPYC), summing to 47 s.", "r²SCAN single point, 19 runs (spin-polarised): from 7 s (12 atoms, 384 k-points, light settings) to 26 s (24 atoms, 512 k-points) on 16 vCPUs (AMD EPYC), summing to 4.4 min.", "r²SCAN relaxation, 5 runs (spin-polarised): from 14 s (12 atoms, 384 k-points, 6 steps) to 27 s (24 atoms, 216 k-points, 6 steps) on 16 vCPUs (AMD EPYC), summing to 1.7 min.", "r²SCAN single point (12 atoms, 432 k-points, spin-polarised, light settings): 56 s on 4 vCPUs (AMD EPYC).", "r²SCAN single point with band energies, 3 runs (24 atoms, 512 k-points, spin-polarised): from 22 s (bands at 22 k-points) to 67 s (bands at 598 k-points) on 16 vCPUs, summing to 2.1 min.", "Together these used 2.3 vCPU-hours."]}}